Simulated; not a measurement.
{"formula": "Y2Cr4Al3C3", "space_group": "C2/c", "property": "electric field gradients and quadrupole couplings", "method": {"name": "r²SCAN", "program": "dft", "known_error": "In our tests on 74 crystals, none a known magnet or with a U, 83 quadrupole couplings lay typically 10% from the measured ones, but small ones can be far off, and in four salts with nearly degenerate d orbitals Fe's Mössbauer splittings were mostly 1.6 to 3 times too large."}, "notes": ["The gradients are for atoms at rest. Vzz is the tensor's principal value of largest size. A coupling is the size of eQVzz/h, for the isotope's tabulated quadrupole moment Q (Stone, IAEA, INDC(NDS)-0833, 2021). A site's number counts its element's sites in the structure's order.", "The gradients are those of the magnetic state, whose order, uneven filling of the orbitals or slight distortion can give a site a gradient or an asymmetry that the structure's symmetry forbids. Where it makes a site's atoms differ, the largest is given. An NQR line leaves out the hyperfine field of that order, which would split it.", "The remaining notes are on the crystal's structure and ground state.", "r²SCAN can give a metal moments that are too large, or that the real one lacks, and can choose the wrong order."], "caution": "Some of these results are doubtful; see the notes after them.", "structure": {"cell": {"a": 9.305, "b": 5.379, "c": 13.598, "beta": 103.14}, "sites": [["Y", "8f", 0.0402, 0.079, 0.883], ["Cr", "8f", 0.1075, 0.4046, 0.0725], ["Cr", "8f", 0.232, 0.4226, 0.4276], ["Al", "4e", 0, 0.4228, 0.25], ["Al", "8f", 0.2483, 0.1652, 0.2503], ["C", "4c", 0.25, 0.25, 0], ["C", "8f", 0.09, 0.2705, 0.4999]], "relaxed_in": "r²SCAN", "starting_structure": "a calculated one from the Open Quantum Materials Database"}, "values": {"sites": {"Y": {"Vzz_1e21_V_per_m2": -2.57, "asymmetry": 0.66}, "Cr1": {"Vzz_1e21_V_per_m2": -2.5, "asymmetry": 0.73, "isotope": "53Cr", "quadrupole_coupling_size_MHz": 9.08, "highest_NQR_line_MHz": 4.93}, "Cr2": {"Vzz_1e21_V_per_m2": -2.47, "asymmetry": 0.74, "isotope": "53Cr", "quadrupole_coupling_size_MHz": 8.97, "highest_NQR_line_MHz": 4.88}, "Al1": {"Vzz_1e21_V_per_m2": -1.6, "asymmetry": 0.46, "Vzz_axis": "at 86° to its shortest bond (to Al)", "isotope": "27Al", "quadrupole_coupling_size_MHz": 5.67, "highest_NQR_line_MHz": 1.64}, "Al2": {"Vzz_1e21_V_per_m2": -1.84, "asymmetry": 0.33, "Vzz_axis": "at 89° to its shortest bond (to Al)", "isotope": "27Al", "quadrupole_coupling_size_MHz": 6.53, "highest_NQR_line_MHz": 1.92}, "C1": {"Vzz_1e21_V_per_m2": 0.63, "asymmetry": 0.02}, "C2": {"Vzz_1e21_V_per_m2": 0.57, "asymmetry": 0.67}}}, "ground_state": {"method": "r²SCAN", "program": "dft", "energy_above_hull_meV_per_atom": 0, "magnetic_order": "antiferromagnetic"}, "notes_on_the_results": {"notes": ["By Löwdin's projections, Al1's p orbital along the axis of Vzz holds 0.94 electrons, and the two across it 0.76 each on average; Al2's p orbital along the axis of Vzz holds 0.96 electrons, and the two across it 0.76 each on average. These counts move charge from anions to cations, so they compare only between sites with like neighbours, and to about 0.03 electron. In our tests such counts followed large changes of a gradient, but not always those of about 10%.", "At Y, Cr1, Cr2, C1 and C2, a coarser mesh of k-points may change the gradient by up to a quarter, or by 0.04 × 10²¹ V/m² where it is small."]}, "run_times": {"this_property": ["r²SCAN single point with electric field gradients, 2 runs (24 atoms, spin-polarised): 2.3 min (300 k-points) and 4.8 min (576 k-points) on 16 vCPUs (AMD EPYC).", "r²SCAN single point (24 atoms, 300 k-points, spin-polarised): 2.8 min on 16 vCPUs (AMD EPYC).", "Together these used 2.6 vCPU-hours."]}}